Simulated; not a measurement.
{"material": "amorphous SiO₂/largely crystalline HfO₂ with an oxide layer of 50% P and 50% Y", "family": "dipole layers between amorphous silica and largely crystalline hafnia", "design": {"dopant": "P", "codopant": "Y", "share": 50}, "added_cations_1e14_per_cm2": {"P": 3.63, "Y": 3.63}, "method": "Learned potentials made this structure. NEP89 quenched the two films, and PET-MAD relaxed them, and then, with every mass set to 25 u, melted the middle of the stack at 5000 K, held it at 3200 K for 4.5 ps, cooled it to 1400 K in 9 ps and then to 100 K, and relaxed it. r²SCAN at 500 eV (PAW, Γ point, dipole correction) then relaxed it for up to 12 steps, towards 0.12 eV/Å. Atoms tagged 0 stayed where the potentials put them, and those tagged 2 moved as one body. A threshold shift is the vacuum step of a blank, which is the same stack with a layer of HfO₂, less this stack's. In trials with P alone, no chain of bonds joined the silica to the hafnia in 3 of 16 cells. The shift of such a cell is that of two separate faces with the oxide between them, and not of a bonded gate stack.", "check_against_measurements": "This method missed its check: for six elements, differences between mean shifts were 0.32 V off, where 0.25 was allowed and predicting no change gives 0.44. That supports a large change's direction, and not its size. The other quantities are unchecked. No measured shift was compared for P. Measured with Y alone, in other stacks: −0.14 V for 0.1 nm of its oxide, and −0.22 V for 0.7 nm (Zheng et al., IEEE Transactions on Electron Devices, 2022).", "limits": "There is no silicon channel, gate metal or fixed charge, and the layer was put at the interface by hand. The potentials have no explicit long-range electrostatics. PET-MAD's energies favour large dipoles more than r²SCAN's do, so it probably exaggerates differences between layers. The slab's free faces can set its gap.", "note": "This is one small glass. Its step scatters by about 0.8 V from glass to glass, so only the mean of many is a prediction. A state's shares are as the DFT code divides it among the atoms, and another division would give other shares.", "caution": "Some of these results are doubtful; see the notes after them.", "zero_of_the_shifts": "The blank only adds HfO₂ to HfO₂, which should shift nothing, yet its vacuum step lies 0.26 ± 0.05 V from that of the stack with no layer, for an unknown cause. So the zero of these shifts is unsure by about that much, and those from the blank were mostly more negative than the measured ones.", "threshold_shift_of_all_cells_V": {"mean": -0.352, "standard_error": 0.103, "cells": 126, "mean_from_the_stack_with_no_layer": -0.091}, "r2SCAN": {"vacuum_step_hafnia_less_silica_eV": -2.261, "slab_gap_eV": 3.788, "highest_filled_state_shares": {"O": 0.94, "Si": 0.01, "Hf": 0.01, "Y": 0.01, "P": 0.04}, "lowest_empty_state_shares": {"O": 0.4, "Si": 0.0, "Hf": 0.59, "Y": 0.0, "P": 0.0}, "threshold_shift_V": 0.69, "largest_force_left_eV_per_angstrom": 0.116, "dopants": {"P": {"effective_coordination_number": 3.94, "oxygen_bond_angstrom": 1.538, "share_of_its_oxygens_on_Si": 0.06, "share_of_its_oxygens_on_Hf": 0.56}, "Y": {"effective_coordination_number": 5.55, "oxygen_bond_angstrom": 2.29, "share_of_its_oxygens_on_Si": 0.06, "share_of_its_oxygens_on_Hf": 0.67}}, "Si_O_Si_bridges": 47, "oxygens_on_one_Si": 2, "O_O_bonds": 0}, "structure_from_the_learned_potentials": {"cell_angstrom": [10.5, 10.5, 30.0], "elements": "O Si Si O O Si Si O O Si O O O O O O Si Si O O O O O Si O O O O O Si O O Si Si Si O O O O O Si O Si O O Si O Si O O O O O O Si Si Si O Si O Si O O O O O Si Si Si O O O O O O O Hf O O Hf Hf O Hf O Hf O O Hf O O O Hf O O Hf O Hf O O Hf O O O O Hf O O O Hf Hf O O O Hf O Hf O Hf O O O Hf O Hf O Hf O O O Hf O O Hf O O Hf O Hf O O O Hf O O O O O O Y Y O P Y P O O O O O O O P O P O O O Y", "tags": "011101101001001000001100111100000101100011010011010001100011010011011000122121121211212112122221111211222212211222212111211221121211122122112122111111111111111111111111", "positions_angstrom": [[3.617, 1.126, 7.451], [0.238, 0.704, 11.642], [7.813, 0.676, 11.865], [7.918, 0.821, 10.246], [2.63, 7.328, 5.625], [7.025, 5.654, 11.644], [3.104, 1.442, 11.522], [6.095, 4.151, 5.862], [7.141, 6.898, 12.696], [1.507, 3.139, 6.248], [9.418, 0.23, 6.079], [2.047, 8.444, 9.995], [2.141, 4.634, 6.008], [0.182, 6.115, 6.071], [6.149, 2.896, 10.2], [10.441, 2.784, 5.915], [6.279, 2.517, 6.052], [1.749, 6.162, 6.401], [7.219, 9.412, 6.93], [8.988, 1.961, 8.002], [3.682, 10.492, 11.972], [9.333, 0.972, 12.447], [2.459, 2.173, 5.351], [8.832, 9.543, 7.031], [6.368, 4.332, 12.324], [4.735, 8.223, 11.275], [8.611, 7.984, 10.885], [2.413, 8.143, 12.51], [9.32, 8.074, 6.635], [2.61, 7.685, 8.72], [4.846, 8.746, 6.392], [6.202, 2.205, 7.651], [6.778, 5.261, 6.852], [8.055, 8.248, 12.436], [9.443, 6.507, 7.007], [10.48, 1.195, 10.11], [6.716, 1.718, 12.433], [1.699, 2.822, 7.842], [9.465, 6.393, 8.638], [7.808, 2.2, 5.6], [1.236, 8.227, 11.366], [6.012, 6.128, 10.476], [3.26, 8.761, 6.168], [0.342, 6.887, 11.044], [5.09, 1.649, 5.335], [9.194, 1.832, 6.377], [2.896, 1.549, 9.912], [3.838, 8.951, 12.393], [9.324, 9.931, 8.53], [8.511, 5.421, 10.949], [3.969, 6.852, 9.034], [2.619, 8.9, 7.646], [6.53, 4.688, 8.352], [0.421, 9.582, 11.684], [5.805, 2.891, 11.78], [3.077, 2.262, 8.478], [6.088, 8.315, 7.298], [6.265, 6.781, 6.807], [9.378, 6.656, 10.291], [1.58, 1.482, 12.154], [3.602, 1.123, 5.821], [4.211, 2.575, 11.878], [8.343, 5.433, 6.508], [1.749, 6.509, 8.008], [7.291, 9.692, 12.28], [8.952, 8.429, 13.767], [5.746, 3.326, 8.729], [9.165, 0.892, 9.217], [5.189, 7.394, 9.968], [5.972, 8.356, 8.93], [3.092, 10.142, 5.318], [4.138, 3.494, 8.579], [7.335, 5.803, 17.318], [0.236, 7.876, 22.659], [0.285, 9.627, 24.613], [7.361, 3.881, 19.072], [1.651, 9.625, 23.138], [2.174, 6.104, 17.231], [7.546, 9.989, 17.374], [6.9, 2.618, 23.157], [0.113, 7.972, 20.49], [5.488, 0.873, 22.668], [0.993, 4.584, 17.005], [4.275, 2.683, 20.464], [9.491, 4.369, 24.249], [4.983, 0.56, 18.643], [8.344, 9.623, 24.679], [0.2, 4.41, 20.476], [1.425, 6.065, 20.923], [8.011, 4.368, 22.87], [4.208, 7.524, 18.714], [6.9, 6.119, 23.157], [3.086, 9.623, 24.673], [8.345, 6.122, 24.679], [1.65, 2.624, 23.136], [9.202, 7.965, 18.842], [5.257, 7.809, 20.535], [4.415, 4.826, 18.689], [7.531, 2.509, 16.469], [6.903, 9.62, 23.152], [9.442, 9.765, 20.648], [1.37, 9.543, 21.124], [5.53, 2.618, 24.629], [5.484, 4.368, 22.67], [1.65, 6.125, 23.138], [2.766, 7.876, 22.854], [9.241, 2.736, 20.388], [8.014, 7.87, 22.865], [9.49, 7.871, 24.248], [5.241, 4.465, 20.5], [6.705, 5.993, 20.849], [5.485, 7.864, 22.67], [8.344, 2.618, 24.682], [9.492, 0.872, 24.248], [5.53, 6.117, 24.629], [6.315, 1.115, 17.097], [0.234, 4.374, 22.657], [4.66, 0.642, 20.66], [4.598, 8.881, 13.856], [3.943, 9.308, 20.577], [0.287, 2.624, 24.614], [8.458, 4.166, 16.965], [7.563, 1.353, 19.106], [4.233, 4.372, 24.251], [5.529, 9.621, 24.62], [2.71, 6.172, 19.227], [1.567, 7.93, 19.1], [2.768, 0.873, 22.852], [1.684, 4.244, 19.006], [4.233, 7.872, 24.251], [4.104, 6.099, 20.887], [6.757, 7.896, 19.148], [0.598, 0.777, 20.532], [2.764, 4.377, 22.855], [0.286, 6.122, 24.615], [7.924, 9.621, 19.358], [0.239, 0.878, 22.657], [4.234, 0.871, 24.249], [2.557, 0.8, 19.725], [1.222, 2.67, 21.055], [8.017, 0.871, 22.862], [8.079, 6.286, 19.257], [3.087, 2.624, 24.665], [3.087, 6.126, 24.67], [6.335, 8.103, 15.532], [6.498, 9.76, 20.901], [4.076, 8.679, 16.322], [6.779, 2.69, 21.051], [5.16, 6.468, 16.973], [3.008, 9.46, 18.38], [4.683, 4.802, 15.744], [7.801, 2.642, 19.901], [3.188, 2.557, 18.503], [5.151, 9.076, 15.302], [9.449, 6.133, 20.717], [1.886, 0.688, 17.173], [9.892, 4.872, 15.849], [10.126, 0.025, 16.202], [0.077, 2.468, 17.026], [4.758, 2.534, 16.871], [5.624, 0.026, 15.49], [4.059, 3.397, 15.71], [2.609, 3.5, 16.393], [0.36, 0.95, 17.182], [9.738, 4.822, 18.489], [10.357, 0.568, 18.621], [4.047, 2.694, 14.433], [8.644, 8.919, 15.788]]}, "structure_after_r2SCAN": {"cell_angstrom": [10.5, 10.5, 30.0], "elements": "O Si Si O O Si Si O O Si O O O O O O Si Si O O O O O Si O O O O O Si O O Si Si Si O O O O O Si O Si O O Si O Si O O O O O O Si Si Si O Si O Si O O O O O Si Si Si O O O O O O O Hf O O Hf Hf O Hf O Hf O O Hf O O O Hf O O Hf O Hf O O Hf O O O O Hf O O O Hf Hf O O O Hf O Hf O Hf O O O Hf O Hf O Hf O O O Hf O O Hf O O Hf O Hf O O O Hf O O O O O O Y Y O P Y P O O O O O O O P O P O O O Y", "tags": "011101101001001000001100111100000101100011010011010001100011010011011000122121121211212112122221111211222212211222212111211221121211122122112122111111111111111111111111", "positions_angstrom": [[3.617, 1.126, 7.451], [0.236, 0.716, 11.624], [7.831, 0.677, 11.871], [7.927, 0.805, 10.253], [2.63, 7.328, 5.625], [6.996, 5.636, 11.626], [3.097, 1.434, 11.5], [6.095, 4.151, 5.862], [7.09, 6.898, 12.655], [1.507, 3.139, 6.248], [9.418, 0.23, 6.079], [2.013, 8.436, 9.983], [2.141, 4.634, 6.008], [0.182, 6.115, 6.071], [6.175, 2.906, 10.198], [10.441, 2.784, 5.915], [6.279, 2.517, 6.052], [1.749, 6.162, 6.401], [7.219, 9.412, 6.93], [8.988, 1.961, 8.002], [3.661, 10.481, 11.967], [9.346, 1.002, 12.446], [2.459, 2.173, 5.351], [8.832, 9.543, 7.031], [6.347, 4.322, 12.335], [4.713, 8.232, 11.221], [8.57, 7.972, 10.838], [2.373, 8.13, 12.482], [9.32, 8.074, 6.635], [2.61, 7.685, 8.72], [4.846, 8.746, 6.392], [6.202, 2.205, 7.651], [6.778, 5.261, 6.852], [8.047, 8.216, 12.392], [9.443, 6.507, 7.007], [10.484, 1.206, 10.095], [6.721, 1.713, 12.429], [1.699, 2.822, 7.842], [9.465, 6.393, 8.638], [7.808, 2.2, 5.6], [1.193, 8.225, 11.346], [5.977, 6.099, 10.463], [3.26, 8.761, 6.168], [0.301, 6.884, 11.049], [5.09, 1.649, 5.335], [9.194, 1.832, 6.377], [2.882, 1.522, 9.896], [3.795, 8.925, 12.327], [9.324, 9.931, 8.53], [8.485, 5.412, 10.945], [3.969, 6.852, 9.034], [2.619, 8.9, 7.646], [6.53, 4.688, 8.352], [0.396, 9.591, 11.659], [5.803, 2.878, 11.769], [3.077, 2.262, 8.478], [6.088, 8.315, 7.298], [6.265, 6.781, 6.807], [9.354, 6.64, 10.275], [1.579, 1.488, 12.145], [3.602, 1.123, 5.821], [4.204, 2.58, 11.809], [8.343, 5.433, 6.508], [1.749, 6.509, 8.008], [7.339, 9.689, 12.32], [9.011, 8.268, 13.686], [5.746, 3.326, 8.729], [9.166, 0.891, 9.212], [5.19, 7.383, 9.948], [5.972, 8.356, 8.93], [3.092, 10.142, 5.318], [4.138, 3.494, 8.579], [7.298, 5.578, 17.047], [0.12, 7.576, 22.401], [0.169, 9.327, 24.356], [7.232, 3.624, 18.83], [1.534, 9.326, 22.881], [2.084, 5.846, 16.968], [7.551, 9.762, 17.156], [6.783, 2.319, 22.899], [0.025, 7.682, 20.214], [5.372, 0.574, 22.411], [0.967, 4.294, 16.692], [4.154, 2.426, 20.226], [9.375, 4.07, 23.991], [4.934, 0.307, 18.43], [8.227, 9.323, 24.421], [0.11, 4.114, 20.191], [1.323, 5.773, 20.651], [7.895, 4.069, 22.613], [4.105, 7.238, 18.484], [6.783, 5.82, 22.899], [2.97, 9.324, 24.415], [8.229, 5.823, 24.421], [1.534, 2.325, 22.878], [9.102, 7.675, 18.56], [5.15, 7.516, 20.287], [4.324, 4.564, 18.449], [7.562, 2.246, 16.237], [6.786, 9.321, 22.895], [9.365, 9.494, 20.336], [1.274, 9.24, 20.864], [5.413, 2.319, 24.372], [5.368, 4.069, 22.413], [1.533, 5.826, 22.881], [2.649, 7.576, 22.597], [9.123, 2.5, 20.158], [7.898, 7.571, 22.608], [9.373, 7.572, 23.991], [5.134, 4.189, 20.244], [6.6, 5.717, 20.601], [5.369, 7.565, 22.412], [8.228, 2.319, 24.424], [9.375, 0.572, 23.99], [5.414, 5.818, 24.372], [6.315, 0.916, 16.91], [0.118, 4.074, 22.4], [4.537, 0.378, 20.415], [4.584, 8.731, 13.748], [3.854, 9.023, 20.334], [0.17, 2.325, 24.357], [8.414, 3.961, 16.645], [7.5, 1.092, 18.873], [4.116, 4.073, 23.993], [5.413, 9.322, 24.362], [2.612, 5.883, 18.957], [1.465, 7.651, 18.829], [2.652, 0.573, 22.595], [1.598, 3.956, 18.718], [4.117, 7.572, 23.993], [3.99, 5.813, 20.653], [6.64, 7.591, 18.864], [0.536, 0.488, 20.278], [2.648, 4.078, 22.597], [0.169, 5.823, 24.358], [7.807, 9.319, 19.116], [0.123, 0.579, 22.399], [4.118, 0.572, 23.992], [2.507, 0.52, 19.516], [1.124, 2.389, 20.792], [7.9, 0.572, 22.604], [7.979, 5.991, 19.005], [2.971, 2.324, 24.408], [2.971, 5.826, 24.412], [6.347, 7.932, 15.378], [6.411, 9.44, 20.668], [4.101, 8.478, 16.185], [6.66, 2.389, 20.796], [5.157, 6.291, 16.747], [2.954, 9.183, 18.154], [4.718, 4.597, 15.545], [7.692, 2.394, 19.657], [3.119, 2.275, 18.242], [5.165, 8.903, 15.164], [9.355, 5.839, 20.443], [1.944, 0.452, 16.937], [9.868, 4.642, 15.556], [10.207, -0.27, 15.975], [0.139, 2.204, 16.699], [4.784, 2.351, 16.735], [5.606, -0.146, 15.337], [4.128, 3.184, 15.526], [2.644, 3.268, 16.113], [0.415, 0.702, 16.914], [9.64, 4.502, 18.213], [10.396, 0.376, 18.359], [4.228, 2.42, 14.289], [8.738, 8.589, 15.719]]}, "notes_on_the_results": {"known_limit": "The melt's height was fixed by an assumed volume for each oxide, mostly near its crystal's, so the added thickness largely repeats that input, and says little about which volumes suit a glass. Also, the blank's own HfO₂ opens about two Si–O–Si bridges a cell, and leaves about four more oxygens on one Si, so a gain in bridges against the blank needn't mean that a layer makes any. "}, "run_times": ["melt and quench of 2 cells with the learned potential PET-MAD, 64 runs (168 atoms): 2,067 to 4,628 s each on 4 vCPUs (AMD EPYC, Intel Xeon).", "r²SCAN relaxation, 128 runs (168 atoms): 126 to 1,154 s each on 16 vCPUs (AMD EPYC, Intel Xeon).", "HSE06 single point, 4 runs (168 atoms): 426 to 1,003 s each on 16 vCPUs (AMD EPYC, Intel Xeon)."]}